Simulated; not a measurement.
{"formula": "LiAg2US4", "space_group": "P2/m", "property": "band gap", "method": {"name": "HSE06, without phonons or spin–orbit coupling", "program": "dft", "known_error": "We have no test on such magnets, and in our tests on four magnetic dioxides of actinides HSE06 missed the measured gap by 0.3 eV on average."}, "notes": ["Whether the gap is direct is judged in the zone of the magnetic cell, which is twice as large as the crystal's primitive cell and folds its bands.", "HSE06 with spin–orbit coupling isn't set up here for magnets.", "Spin–orbit coupling, which is left out, splits a partly filled f shell, and may change this gap markedly.", "The remaining notes are on the crystal's structure and ground state.", "A partly filled 5f shell has several states in r²SCAN, and a calculation can end in one that is up to 0.1 eV per atom above the lowest, with another gap and another ranking of the magnetic orders.", "The ground state's moments on uranium are the spins alone, without the orbital moments that spin–orbit coupling brings. The real moments on uranium, and their order, may be quite different, or they may vanish.", "r²SCAN puts the filled 5f levels of uranium too high and the empty ones too low, so the real gap may be much wider than r²SCAN's.", "The ground state's two gaps alone don't show whether spin–orbit coupling has inverted the bands.", "r²SCAN can choose the wrong magnetic order, or give one to a crystal that really has none."], "structure": {"cell": {"a": 6.313, "b": 4.037, "c": 6.53, "beta": 107.36}, "sites": [["Li", "1a", 0, 0, 0], ["Ag", "1e", 0.5, 0.5, 0], ["Ag", "1g", 0.5, 0, 0.5], ["U", "1f", 0, 0.5, 0.5], ["S", "2m", 0.2289, 0, 0.7387], ["S", "2n", 0.2373, 0.5, 0.2449]], "relaxed_in": "r²SCAN", "starting_structure": "a calculated one from the Alexandria database"}, "values": {"band_gap_eV": 1.04, "gap_type": "indirect", "least_direct_gap_eV": 1.13, "band_gap_with_spin_orbit_eV": null}, "ground_state": {"method": "r²SCAN", "program": "dft", "energy_above_hull_meV_per_atom": 25, "band_gap_eV": 0.26, "band_gap_with_spin_orbit_eV": 0.14, "magnetic_order": "antiferromagnetic"}, "run_times": {"this_property": ["HSE06 single point with band energies, 2 runs (16 atoms, 24 k-points, bands at 5 k-points, spin-polarised): 3.6 to 5.4 min each on 16 vCPUs.", "PBEsol+U single point, 3 runs (16 atoms, 8 k-points, spin-polarised): 17 s to 1.8 min each on 4 vCPUs (Intel Xeon), summing to 2.8 min.", "PBEsol+U search for the lowest filling of the orbitals (16 atoms, 8 k-points, spin-polarised, light settings): 86 s on 4 vCPUs (Intel Xeon).", "Together these used 2.7 vCPU-hours."]}}